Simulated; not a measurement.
{"formula": "Bi2O3", "space_group": "P2_1/c", "property": "Seebeck coefficient against doping and temperature", "of": {"carriers": "electrons"}, "method": {"name": "Boltzmann equation at a constant relaxation time, on r²SCAN's bands with spin–orbit coupling", "program": "The DFT code and BoltzTraP2 26.3.1", "known_error": "In our only tests with gaps over 1 eV in r²SCAN, on three oxides and TiCoSb, whose gaps reach 2.2 eV, it fell short of all 14 measured coefficients, typically by a third. Our checks add no k-points between the lines that a note describes, so a value can occasionally be off by several times what they show, above all where many bands cross near an edge, as in a supercell."}, "notes": ["Each mass is that of one parabolic band with as many electrons and the same conductivity or Seebeck coefficient.", "The values without an axis are for grains of all orientations side by side. In so low a symmetry the axes are the conductivity's principal ones, which are found anew at each doping and temperature.", "While one sign of carrier conducts, the coefficient depends on how the relaxation time changes with energy, and not on its length. The second set of values has scattering in proportion to the density of states, which in doped crystals missed measurements by more, nearly always falling short, and sometimes had the wrong sign.", "The highest power factor is sought among the dopings of 10¹⁷ to 10²¹ per cm³ that give the coefficient the carriers' own sign, and leave the Fermi level within 0.5 eV of the gap.", "Doping only moves the Fermi level in the static crystal's bands, which is crude at 10²¹ per cm³. Phonon drag and polarons are left out, and whether the crystal can be so doped or so heated isn't calculated.", "The remaining notes are on the crystal's structure and ground state.", "With spin–orbit coupling a gap in r²SCAN is usually too narrow, so it needn't be nearer the real one than the gap without."], "values": {"net_doping_per_cm3": [1e+18, 1e+19, 1e+20, 1e+21], "seebeck_coefficient_microvolt_per_K": {"300 K": [-532, -337, -170, -60], "600 K": [-655, -457, -267, -103], "900 K": [-712, -514, -318, -135]}, "seebeck_coefficient_with_scattering_by_density_of_states_microvolt_per_K": {"300 K": [-451, -256, -82, -16], "600 K": [-559, -362, -173, -42], "900 K": [-628, -430, -236, -76]}, "seebeck_coefficient_by_axis_microvolt_per_K": {"best conducting": {"300 K": [-529, -334, -166, -58], "600 K": [-649, -452, -261, -96], "900 K": [-704, -505, -310, -125]}, "second": {"300 K": [-526, -331, -161, -77], "600 K": [-640, -443, -252, -124], "900 K": [-701, -503, -308, -153]}, "third": {"300 K": [-550, -356, -194, -46], "600 K": [-685, -488, -296, -91], "900 K": [-737, -539, -342, -131]}}, "conductivity_over_relaxation_time_1e18_per_ohm_m_s": {"300 K": [0.039, 0.39, 3.6, 24], "600 K": [0.029, 0.29, 2.8, 20], "900 K": [0.022, 0.22, 2.2, 17]}, "conductivity_over_relaxation_time_by_axis_1e18_per_ohm_m_s": {"best conducting": {"300 K": [0.055, 0.54, 5.0, 32], "600 K": [0.039, 0.39, 3.7, 27], "900 K": [0.029, 0.29, 2.8, 22]}, "second": {"300 K": [0.04, 0.39, 3.6, 21], "600 K": [0.027, 0.27, 2.5, 18], "900 K": [0.02, 0.2, 1.9, 16]}, "third": {"300 K": [0.022, 0.22, 2.2, 20], "600 K": [0.02, 0.2, 2.0, 17], "900 K": [0.018, 0.18, 1.8, 14]}}, "fermi_level_above_the_conduction_band_bottom_eV": {"300 K": [-0.09, -0.03, 0.05, 0.17], "600 K": [-0.26, -0.14, -0.01, 0.15], "900 K": [-0.45, -0.27, -0.09, 0.12]}, "conductivity_mass_in_electron_masses": {"300 K": [0.72, 0.73, 0.79, 1.2], "600 K": [0.97, 0.97, 1.0, 1.4], "900 K": [1.3, 1.3, 1.3, 1.6]}, "seebeck_mass_in_electron_masses": {"300 K": [1.3, 1.4, 1.6, 2.0], "600 K": [1.7, 1.8, 1.8, 1.9], "900 K": [1.8, 1.8, 1.8, 1.8]}, "highest_power_factor_over_relaxation_time_1e10_W_per_m_K2_s": {"300 K": 13, "600 K": 27, "900 K": 34}, "doping_at_that_power_factor_per_cm3": {"300 K": 3e+20, "600 K": 4e+20, "900 K": 6e+20}, "seebeck_coefficient_at_that_power_factor_microvolt_per_K": {"300 K": -109, "600 K": -162, "900 K": -179}, "gap_of_these_bands_eV": 2.48}, "structure": {"cell": {"a": 5.869, "b": 8.224, "c": 7.514, "beta": 112.92}, "sites": [["Bi", "4e", 0.0239, 0.1822, 0.3624], ["Bi", "4e", 0.4588, 0.5418, 0.723], ["O", "4e", 0.2321, 0.5287, 0.991], ["O", "4e", 0.265, 0.5478, 0.373], ["O", "4e", 0.2771, 0.1964, 0.2086]], "relaxed_in": "r²SCAN", "starting_structure": "a measured one from the Crystallography Open Database"}, "ground_state": {"method": "r²SCAN", "program": "dft", "energy_above_hull_meV_per_atom": 0, "magnetic_order": "none"}, "notes_on_the_results": {"notes": ["The bands have a gap of 2.48 eV, against a gap of 2.76 eV without spin–orbit coupling.", "Within 0.3 eV of their bottom, the conduction bands have minima at a point near k = (0.29, 0, 0.23) (2 valleys), at a point near k = (0.21, 0, −0.28) (2 valleys, 0.07 eV higher), at Γ (one valley, 0.12 eV higher) and at a point near k = (0.07, 0, −0.07) (2 valleys, 0.24 eV higher). Here k is in the reciprocal axes of the conventional cell. Valleys with a barrier of under 15 meV between them count as one. Where two bands cross, the interpolation can make the crossing look like a valley.", "The sums count the calculated bands' states within 1.2 eV of the band edges, with BoltzTraP2's limit on the Fermi function's argument (fd._FD_XMAX) set to 60. For the second set, our script finds the mean squared velocity at each energy in bins of 0.005 meV, on up to eight randomly shifted k-meshes.", "BoltzTraP2 interpolated the bands from 757 k-points that symmetry leaves distinct, and misses further points near the edges by about 2 meV. The crystal's lattice planes lie up to 8.2 Å apart, so each k-point near a band edge was put on a line of 16 across the zone, at right angles to those planes. As a check, the sums were repeated with lines of half as many, and with a Fourier series that is smoother from one line to the next, each time with other random shifts. That changes the given tables of Seebeck coefficients and conductivities by 1% or less, with a coefficient's size taken as at least 86 μV/K and at most 500.", "The remaining notes are on the crystal's structure and ground state.", "Without spin–orbit coupling, a wide gap in r²SCAN of an oxide of Bi is typically within about 10% of the measured edge of absorption."]}, "run_times": {"this_property": ["r²SCAN+SOC single point with band energies, 7 runs (20 atoms, 36 k-points): from 42 s (bands at 40 k-points) to 2.9 min (bands at 153 k-points) on 16 vCPUs, summing to 11 min.", "BoltzTraP2, band interpolation and Boltzmann transport, 3 runs (20 atoms, 13 bands): from 15 s (509 irreducible k-points) to 19 s (757 irreducible k-points) on 4 vCPUs (AMD EPYC), summing to 49 s.", "BoltzTraP2, band interpolation and search for valleys (20 atoms, 13 bands, 305 irreducible k-points): 5 s on 4 vCPUs (AMD EPYC).", "Together these used 3.0 vCPU-hours."]}}